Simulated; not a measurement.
{"reaction": "[Ru(H₂O)₆]³⁺ + NH₂OH ⇌ [Ru(NH₂OH)(H₂O)₅]³⁺ + H₂O", "what": "Binding of NH₂OH, to give Ru(III) with 1 × hydroxylamine, at a net charge of +3", "ligand": {"name": "hydroxylamine", "as_a_neutral_molecule": "NH₂OH", "SMILES_without_its_movable_protons,_and_with_its_donors_numbered": "[NH2:1][O-:2]"}, "about": "An equilibrium in water at 25 °C and infinite dilution, of the sort that decides what wet etches, cleans and polishes dissolve and keep in solution. A complex here has one central atom, and is given in its lowest form found, with whatever number of bound waters that has. Ions and ligands are crossed to fill series, so many of these species would really precipitate, polymerise or react further, or form too slowly to be seen, and none of that is considered.", "series": ["Binding of NH₂OH, to give M(III) with 1 × hydroxylamine, at a net charge of +3", "Binding of L, with a charge of 0, to give Ru(III) with 1 × L, at a net charge of +3", "Binding of NH₂OH, to give Ru(III) with n × hydroxylamine, at a net charge of +3"], "method": {"solvent": "There are two models of the water, both inside a continuum. The fuller one gives each solute 12 explicit outer waters, beyond any that are bound to its centre. The other has no outer waters. The continuum has no hydrogen bonds, and hydrates small or highly charged ions too weakly, so without outer waters a reaction that neutralises charge is often too favourable by many powers of ten.", "structures": "The learned potential OrbMol-v2, with a cheap continuum and corrections from DFT, searched the number of bound waters, the donors, the protons' places, the shape and the conformation. The lowest forms were then relaxed in B3LYP-D4 by PySCF, in C-PCM water with SMD's radii, with def2-SVP on H to F, def2-TZVP on heavier atoms (less the main groups' f functions), and diffuse functions on N, chalcogens and halogens. They were ranked by their free energy in ωB97M-V, the main method, less 8 kJ/mol for each bound water, which is our estimate of its gain from outer waters. The lowest was given outer waters, as were any close second and any likely form with one or two more bound waters, which may last only among outer ones. The lowest of those was then taken, by that method and the potential's vibrations, or by DFT's own where those were in doubt. It's used in every method. The model with no outer waters uses the form from which that cluster was begun, which needn't be its own lowest. Except under its clusters, a species is described below as it is with no outer waters.", "outer_waters": "The learned potential searched about 250 arrangements of the outer waters on that form, and B3LYP-D4 relaxed the whole of the likeliest cluster in which the solute keeps its protons and ligands. Its vibrations are from one-sided differences of DFT's forces, less the potential's estimate of their anharmonic error. A solute X has the chemical potential of X(H₂O)₁₂, less that of (H₂O)₁₂ at a twelfth of the liquid's concentration. One minimum so stands for the liquid's many arrangements. Bound waters may come off as it relaxes, which leaves more than 12 outer ones, and those further ones are subtracted at water's own chemical potential. The solute's conformation isn't searched again among the waters, so it may keep an inner hydrogen bond that they would really open. A free ligand, or an ion with only water's ligands, usually has the mean of two or three independent searches. Any CCSD(T) value with outer waters is ωB97M-V's, plus what CCSD(T) changes in the reaction without them, in which each proton is for this counted as H₃O⁺ less H₂O. There is none if a species has another form among the waters.", "free_energies": "All methods share the terms for nuclear motion: a rigid rotor with B3LYP-D4's unscaled harmonic vibrations, from differences of its forces, with Grimme's free-rotor entropy for modes under about 100 cm⁻¹. Small imaginary wavenumbers, which waters' nearly free turns often give, count as real. The terms include the spin's multiplicity and the symmetry number, which for a complex and its clusters is that of its donors on the nearest ideal polyhedron, halved if it's chiral and its ligand isn't. A linear complex has the whole molecule's, if that is larger. Other forms, conformers and orbital degeneracy aren't counted. Solutes are at 1 mol/L, and water is the pure liquid.", "energies": "Final energies are single points by PySCF, in the def2-TZVPD basis with density fitting, in SMD's continuum of water at 25 °C, with SMD18's radii for Br and I and at least 2 Å for each metal. Elements past Kr have def2's scalar-relativistic core potentials, and there is no other relativity, no spin–orbit coupling and no counterpoise correction. The second continuum is C-PCM, with 1.2 times the van der Waals radii (1.32 Å for H, and at least 2.4 Å for metals) and no surface tensions. The values in a vacuum are on the same structures. There most ions with two or more negative charges don't bind their last electrons, which only the basis holds in. Open shells are unrestricted. Several fillings of the centre's open shell were tried where its levels lie close.", "water": "With outer waters, a water molecule's chemical potential is the step from (H₂O)₁₂ to (H₂O)₁₃, by the means of about 16 searches of each. Without them, it's that of one molecule in the continuum, at 55.34 mol/L.", "properties": "Charges, spins and Wiberg's bond orders are of ωB97M-V's orbitals in SMD, in intrinsic atomic orbitals that are built on the free atoms' Hartree–Fock orbitals. The frontier levels are that calculation's too, where the lowest empty one is often a diffuse state, and the dipole is about the centre of mass.", "tests": "Of 464 species that were searched again with twice the starts, 13 came out over 14 kJ/mol lower with outer waters, which is 2.5 powers of ten in a constant, and 13 as much higher. The largest fall was 25 kJ/mol. Of 925 searches of outer waters on ions that had several, 1 ended over 25 kJ/mol above their middle one, or the lower of two. Such a stray is left out, but wouldn't be noticed in a complex with a ligand, which nearly always has only one. In 189 reactions with no outer waters, ωB97M-V/def2-QZVPPD was 2.9 kJ/mol from the main method on average (4.2% of their free energies' mean size). In 189 reactions with no outer waters, ωB97M-V by Psi4 was 0.9 kJ/mol from the main method on average (1.3% of their free energies' mean size).", "runs": "The runs below include those on rival forms, whose warnings needn't apply to the forms that are used."}, "results": [{"model": "with 12 outer waters", "equation": "[Ru(H₂O)₆]³⁺ + NH₂OH ⇌ [Ru(NH₂OH)(H₂O)₅]³⁺ + H₂O", "known_error": "Against 553 binding constants that were measured, or follow from measured constants, ωB97M-V's values with 12 outer waters were 2.5 powers of ten off on average (50% of their mean size), with a mean error of +1.8. The other methods' average misses were: PBE0-D3(BJ) 3.3, r²SCAN-D4 2.9, CCSD(T) 2.5 (on 131). Between like-charged cases that differ only in the ion or the ligand, the 2741 changes were off by 67% of their measured mean size, and 92% of the 1754 of a power of ten or more had the right sign. Within one oxidation state, the 2708 changes were off by 67% of their measured mean size, and 92% of the 1736 of a power of ten or more had the right sign. The check of ωB97M-V, whose marks were 2 powers of ten, 50% and 85%, was missed. For the 270 with a ligand that we class, like this one, as binding by one donor, the mean error was +0.3, with a standard deviation of 1.9. Too few have this case's charges or this ion or this ligand to give an error for those.", "scatter": "Independent searches of one solute's outer waters scatter by about 6 kJ/mol, which here is a standard deviation of about 1.3 in the value.", "log₁₀ K of binding": {"ωB97M-V": 7.4, "PBE0-D3(BJ)": 8.6, "r²SCAN-D4": 8.6}, "agreement": "The 3 methods agree in sign, and span 1.2, or 16% of ωB97M-V's value. They share the structures and the model of the water, whose errors aren't in that spread."}, {"model": "with no outer waters", "equation": "[Ru(H₂O)₆]³⁺ + NH₂OH ⇌ [Ru(NH₂OH)(H₂O)₅]³⁺ + H₂O", "known_error": "Against 553 binding constants that were measured, or follow from measured constants, ωB97M-V's values with no outer waters were 9.3 powers of ten off on average (185% of their mean size), with a mean error of +9.3. The other methods' average misses were: PBE0-D3(BJ) 10.0, r²SCAN-D4 10.1, LC-ωPBE-D3(BJ) 10.4, CCSD(T) 9.1 (on 188). Between like-charged cases that differ only in the ion or the ligand, the 2741 changes were off by 121% of their measured mean size, and 93% of the 1754 of a power of ten or more had the right sign. Within one oxidation state, the 2708 changes were off by 120% of their measured mean size, and 93% of the 1736 of a power of ten or more had the right sign. The check of ωB97M-V, whose marks were 2 powers of ten, 50% and 85%, was missed. For the 270 with a ligand that we class, like this one, as binding by one donor, the mean error was +6.9, with a standard deviation of 5.1. Too few have this case's charges or this ion or this ligand to give an error for those.", "log₁₀ K of binding": {"ωB97M-V": 9.9, "PBE0-D3(BJ)": 11.4, "r²SCAN-D4": 11.6, "LC-ωPBE-D3(BJ)": 10.9}, "agreement": "The 4 methods agree in sign, and span 1.7, or 17% of ωB97M-V's value. They share the structures and the model of the water, whose errors aren't in that spread.", "in_another_continuum": {"ωB97M-V in C-PCM": 11.7}}], "free_energy's_parts_kJ_per_mol": {"ωB97M-V energy in a vacuum": -119.4, "ωB97M-V SMD solvation": 51.0, "B3LYP-D4 nuclear motion, with spin and symmetry": 11.6, "total with no outer waters": -56.8, "ωB97M-V change to the model with outer waters": 14.7, "total with 12 outer waters": -42.1}, "species": [{"species": "[Ru(H₂O)₆]³⁺", "spin": "doublet", "spins_tried": ["doublet"], "ωB97M-V_⟨S²⟩": 0.752, "coordination_number": 6, "shape": "octahedral", "bonds_to_the_centre": [{"donor": "H₂O", "B3LYP-D4_lengths_Å": [2.025, 2.026, 2.033, 2.034, 2.084, 2.084], "ωB97M-V_bond_orders": [0.41, 0.41, 0.41, 0.41, 0.35, 0.35]}], "ωB97M-V_charges_e": {"Ru": 1.47, "H₂O, on average": 0.26}, "ωB97M-V_spin_on_the_centre": 0.92, "most_positive_proton": {"on": "O", "ωB97M-V_charge_e": 0.459, "B3LYP-D4_bond_length_Å": 0.975}, "ωB97M-V_levels_eV": {"highest filled": -10.667, "lowest empty": -1.834}, "ωB97M-V_dipole_D": 0.03, "ωB97M-V_SMD_solvation_energy_kJ_per_mol": -1990.6, "B3LYP-D4_zero_point_energy_kJ_per_mol": 409.2, "symmetry_number": 24, "searched": {"relaxations by the learned potential": 396, "constitutions ranked by DFT": 6, "forms that DFT began to relax": 10}, "its_clusters_with_outer_waters": [{"hydrogen_bonds_given_to_the_outer_waters": 12, "hydrogen_bonds_taken_from_them": 2, "ωB97M-V_charge_on_them_e": 0.99, "B3LYP-D4_bonds_to_the_centre_Å": {"H₂O": [2.018, 2.02, 2.039, 2.05, 2.105, 2.11]}, "ωB97M-V_chemical_potential_less_that_with_no_outer_waters_kJ_per_mol": -108.7}, {"hydrogen_bonds_given_to_the_outer_waters": 12, "hydrogen_bonds_taken_from_them": 2, "ωB97M-V_charge_on_them_e": 0.98, "B3LYP-D4_bonds_to_the_centre_Å": {"H₂O": [2.026, 2.027, 2.041, 2.057, 2.096, 2.103]}, "ωB97M-V_chemical_potential_less_that_with_no_outer_waters_kJ_per_mol": -104.3}, {"hydrogen_bonds_given_to_the_outer_waters": 12, "hydrogen_bonds_taken_from_them": 2, "ωB97M-V_charge_on_them_e": 1.02, "B3LYP-D4_bonds_to_the_centre_Å": {"H₂O": [2.021, 2.027, 2.031, 2.058, 2.094, 2.121]}, "ωB97M-V_chemical_potential_less_that_with_no_outer_waters_kJ_per_mol": -104.6}]}, {"species": "NH₂OH", "spin": "singlet", "the_ligands'_movable_protons_are_on": {"O on N": 1}, "most_positive_proton": {"on": "O", "ωB97M-V_charge_e": 0.421, "B3LYP-D4_bond_length_Å": 0.969}, "ωB97M-V_most_negative_donor's_charge_e": -0.55, "ωB97M-V_levels_eV": {"highest filled": -10.035, "lowest empty": 1.509}, "ωB97M-V_dipole_D": 0.78, "ωB97M-V_SMD_solvation_energy_kJ_per_mol": -21.9, "B3LYP-D4_zero_point_energy_kJ_per_mol": 104.1, "symmetry_number": 1, "searched": {"relaxations by the learned potential": 132, "constitutions ranked by DFT": 2, "forms that DFT began to relax": 3}, "its_clusters_with_outer_waters": [{"hydrogen_bonds_given_to_the_outer_waters": 2, "hydrogen_bonds_taken_from_them": 2, "ωB97M-V_charge_on_them_e": -0.06, "ωB97M-V_chemical_potential_less_that_with_no_outer_waters_kJ_per_mol": 6.5}, {"hydrogen_bonds_given_to_the_outer_waters": 2, "hydrogen_bonds_taken_from_them": 2, "ωB97M-V_charge_on_them_e": -0.05, "ωB97M-V_chemical_potential_less_that_with_no_outer_waters_kJ_per_mol": 9.8}, {"hydrogen_bonds_given_to_the_outer_waters": 1, "hydrogen_bonds_taken_from_them": 2, "ωB97M-V_charge_on_them_e": -0.06, "ωB97M-V_chemical_potential_less_that_with_no_outer_waters_kJ_per_mol": 15.2}]}, {"species": "[Ru(NH₂OH)(H₂O)₅]³⁺", "spin": "doublet", "spins_tried": ["doublet"], "ωB97M-V_⟨S²⟩": 0.752, "coordination_number": 6, "shape": "octahedral", "opposite_each_other": ["H₂O and H₂O", "H₂O and H₂O", "H₂O and amine N of NH₂OH"], "bonds_to_the_centre": [{"donor": "amine N of NH₂OH", "B3LYP-D4_lengths_Å": [2.067], "ωB97M-V_bond_orders": [0.48]}, {"donor": "H₂O", "B3LYP-D4_lengths_Å": [2.028, 2.029, 2.034, 2.035, 2.126], "ωB97M-V_bond_orders": [0.41, 0.41, 0.41, 0.41, 0.29]}], "ωB97M-V_charges_e": {"Ru": 1.4, "NH₂OH": 0.35, "H₂O, on average": 0.25}, "ωB97M-V_spin_on_the_centre": 0.92, "the_ligands'_movable_protons_are_on": {"O on N": 1}, "most_positive_proton": {"on": "O", "ωB97M-V_charge_e": 0.459, "B3LYP-D4_bond_length_Å": 0.975}, "ωB97M-V_levels_eV": {"highest filled": -10.855, "lowest empty": -1.808}, "ωB97M-V_dipole_D": 2.97, "ωB97M-V_SMD_solvation_energy_kJ_per_mol": -1930.7, "B3LYP-D4_zero_point_energy_kJ_per_mol": 455.4, "symmetry_number": 4, "searched": {"relaxations by the learned potential": 704, "constitutions ranked by DFT": 34, "forms that DFT began to relax": 18}, "other_forms": [{"form": "[Ru(NH₂OH)(H₂O)₅]³⁺", "spin": "doublet", "shape": "octahedral", "donors": {"O on N of NH₂OH": 1, "H₂O": 5}, "the_ligands'_movable_protons_are_on": {"amine N": 1}, "free_energy_above_it_with_no_outer_waters_kJ_per_mol": {"ωB97M-V": 0.5, "PBE0-D3(BJ)": 0.6, "r²SCAN-D4": -4.8, "LC-ωPBE-D3(BJ)": 3.8}}], "B3LYP-D4_harmonic_wavenumbers_cm⁻¹": "49 85 116 147 159 171 176 188 195 200 210 237 248 268 286 293 306 390 414 433 437 464 502 510 525 534 552 607 754 803 812 822 860 884 1008 1289 1331 1422 1574 1582 1598 1608 1629 1639 3395 3468 3666 3675 3687 3692 3693 3714 3754 3756 3764 3767 3786", "B3LYP-D4_atoms_Å": "Ru 0.000 0.000 0.000; N -1.686 0.801 -0.888; O -2.732 0.847 0.060; H -1.997 0.234 -1.690; H -1.515 1.757 -1.232; O 1.735 -0.819 0.916; O -1.152 -1.509 0.715; O -0.390 1.134 1.635; O 1.189 1.476 -0.737; O 0.439 -1.114 -1.645; H -1.327 1.346 1.808; H 1.662 -1.762 1.146; H 2.084 1.550 -0.359; H -0.781 -2.055 1.433; H 1.096 -1.827 -1.538; H 2.002 -0.369 1.737; H -0.281 -1.460 -2.204; H 0.027 0.879 2.479; H -2.076 -1.297 0.944; H 0.834 2.379 -0.837; H -3.511 1.241 -0.377", "forms_compared_with_outer_waters": {"about": "Each is from its own search, and as DFT left it. Their free energies are by ωB97M-V and the learned potential's vibrations, and are unsure by about 10 kJ/mol. ", "forms": [{"form": "[Ru(NH₂OH)(H₂O)₅]³⁺", "spin": "doublet", "shape": "octahedral", "donors": {"amine N of NH₂OH": 1, "H₂O": 5}, "the_ligands'_movable_protons_are_on": {"O on N": 1}, "free_energy_kJ_per_mol": 0}, {"form": "[Ru(NH₂OH)(H₂O)₅]³⁺", "spin": "doublet", "shape": "octahedral", "donors": {"O on N of NH₂OH": 1, "H₂O": 5}, "the_ligands'_movable_protons_are_on": {"amine N": 1}, "free_energy_kJ_per_mol": 4}]}, "its_clusters_with_outer_waters": [{"hydrogen_bonds_given_to_the_outer_waters": 12, "hydrogen_bonds_taken_from_them": 3, "ωB97M-V_charge_on_them_e": 0.91, "B3LYP-D4_bonds_to_the_centre_Å": {"amine N of NH₂OH": [2.086], "H₂O": [2.03, 2.041, 2.044, 2.044, 2.147]}, "ωB97M-V_chemical_potential_less_that_with_no_outer_waters_kJ_per_mol": -89.7}], "the_first_cluster's_B3LYP-D4_atoms_Å": "Ru 0.000 0.000 0.000; N -1.685 0.838 -0.900; O -2.935 0.687 -0.239; H -1.803 0.449 -1.844; H -1.520 1.855 -1.006; O 1.815 -0.785 0.837; O -0.981 -1.580 0.848; O -0.168 1.116 1.687; O 1.057 1.528 -0.851; O 0.278 -1.147 -1.666; H -1.096 1.381 1.991; H 2.028 -1.670 0.454; H 1.953 1.670 -0.420; H -1.034 -1.636 1.849; H 0.909 -1.893 -1.499; H 1.744 -0.869 1.821; H -0.543 -1.525 -2.124; H 0.327 0.727 2.455; H -1.874 -1.814 0.479; H 0.557 2.395 -0.870; H -3.588 1.279 -0.732; O -1.914 -2.021 -2.761; H -1.853 -2.879 -3.209; H -2.510 -2.162 -1.988; O -2.601 1.762 2.279; H -2.886 1.163 3.013; H -2.923 1.356 1.444; O -4.612 2.260 -1.498; H -4.292 3.177 -1.509; H -4.727 2.027 -2.433; O -3.298 -2.003 -0.389; H -3.493 -1.041 -0.331; H -4.066 -2.473 -0.031; O -3.144 -0.033 4.262; H -4.038 -0.409 4.273; H -2.996 0.334 5.173; O 3.356 1.515 0.425; H 3.142 0.586 0.649; H 4.154 1.473 -0.124; O 1.164 -0.430 3.415; H 1.665 -0.250 4.224; H 0.383 -0.984 3.661; O -1.189 -1.733 3.477; H -1.934 -1.163 3.807; H -1.348 -2.623 3.826; O -2.707 0.975 6.751; H -1.910 0.610 7.169; H -2.564 1.935 6.750; O -1.680 4.304 1.542; H -1.023 4.607 2.187; H -2.045 3.474 1.921; O -0.638 3.539 -0.837; H -0.971 3.885 0.033; H -0.655 4.279 -1.461; O 2.067 -2.962 -0.755; H 2.903 -3.132 -1.217; H 1.733 -3.835 -0.492"}], "run_times": ["a search by a learned potential (OrbMol-v2, with a cheap continuum), with single points by B3LYP-D4 in C-PCM water in PySCF, 6 runs (3 to 24 atoms): 18 to 380 s each on 8 vCPUs (AMD EPYC).", "relaxation of the likeliest forms by B3LYP-D4 in C-PCM water, in PySCF, 6 runs (19 to 24 atoms): 126 to 1,159 s each on 8 vCPUs (AMD EPYC).", "a search by a learned potential (OrbMol-v2, with a cheap continuum), with single points and forces by B3LYP-D4 in C-PCM water in PySCF, 3 runs (19 to 24 atoms): 160 to 645 s each on 8 vCPUs (AMD EPYC, Intel Xeon).", "relaxation of the likeliest forms by B3LYP-D4 in C-PCM water, in PySCF, 2 runs (3 to 5 atoms): 17 to 33 s each on 4 vCPUs (AMD EPYC).", "vibrations by B3LYP-D4 in C-PCM water, in PySCF, 2 runs (3 to 5 atoms): 5 to 11 s each on 4 vCPUs (AMD EPYC).", "def2-TZVPD single points in PySCF, in four functionals in SMD water, and in ωB97M-V also in C-PCM and a vacuum, 14 runs (3 to 21 atoms): 11 to 850 s each on 4 vCPUs (AMD EPYC, Intel Xeon).", "vibrations by B3LYP-D4 in C-PCM water, in PySCF, 3 runs (19 to 21 atoms): 388 to 628 s each on 16 vCPUs (AMD EPYC, Intel Xeon).", "a search of outer waters by a learned potential (OrbMol-v2, with a cheap continuum), 8 runs (41 to 57 atoms): 557 to 1,204 s each on 32 vCPUs (AMD EPYC).", "relaxation with outer waters by B3LYP-D4 in C-PCM water, in PySCF, 8 runs (41 to 57 atoms): 406 to 1,562 s each on 16 vCPUs (AMD EPYC, Intel Xeon).", "vibrations with outer waters by B3LYP-D4 in C-PCM water, in PySCF, 16 runs (41 to 57 atoms): 809 to 1,764 s each on 32 vCPUs (AMD EPYC, Intel Xeon).", "def2-TZVPD single points in PySCF, in three functionals in SMD water, 5 runs (55 to 57 atoms): 1,145 to 2,246 s each on 16 vCPUs (AMD EPYC).", "def2-TZVPD single points in PySCF, in three functionals in SMD water, 3 runs (41 atoms): 702 to 901 s each on 8 vCPUs (AMD EPYC, Intel Xeon)."]}